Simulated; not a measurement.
{"formula": "Rb6SnF12", "space_group": "R-3", "property": "magnetic ground state among collinear orders", "method": {"name": "r²SCAN", "program": "dft", "known_error": "On oxides and halides that come out as metals without a U in our tests, it told rightly whether a magnet has a net moment or is an antiferromagnet in 25 of 44, and gave moments to 32 of 38 that have no magnetic order. Its competing phases and elements may have used any of our builds. Put on one zero, their energies agreed within 0.13 meV per atom in nine of ten, but about one magnetic run in fifty ended in another state."}, "notes": ["The moments are spins alone, and a site's is that within a sphere whose radius is about 0.4 of its atom's shortest bond.", "A label such as F2 counts that element's sites, in the structure's order.", "The values with spin–orbit coupling rest on a further run, with no atom moved and the spins started along c. All the others leave it out.", "r²SCAN can give a metal moments that are too large, or that the real one lacks, and can choose the wrong order."], "caution": "Some of these results are doubtful; see the notes after them.", "values": {"magnetic_order": "ferromagnetic", "kind_of_order_is_decided_in_this_method": false, "net_moment_μB_per_formula_unit": 2.0, "magnetisation_T": 0.056, "site_moments_μB": {"F2": 0.33}, "spin_polarisation_at_fermi_level_percent": -100, "whole_band_gap_of_the_insulating_spin_eV": 6.13, "with_spin_orbit": {"sizes_of_spin_moments_μB": {"F": {"from": 0.0, "to": 0.33}}, "net_spin_moment_μB_per_formula_unit": 2.0}, "without_it_on_the_same_k_points": {"sizes_of_spin_moments_μB": {"F": {"from": 0.0, "to": 0.33}}, "net_spin_moment_μB_per_formula_unit": 2.0}, "list_of_orders": [{"order": "parallel spins", "energy_meV_per_magnetic_atom": 0}, {"order": "spins opposed in 1/3 of the F2–F2 pairs at 3.48 Å", "energy_meV_per_magnetic_atom": 1.4}, {"order": "spins opposed in all of the F2–F2 pairs at 3.48 Å", "energy_meV_per_magnetic_atom": 1.8}, {"order": "spins opposed in 2/3 of the F2–F2 pairs at 3.48 Å", "energy_meV_per_magnetic_atom": 2.0}]}, "structure": {"cell": {"a": 11.566, "c": 10.852}, "sites": [["Rb", "18f", 0.0689, 0.4791, 0.3191], ["Sn", "3a", 0, 0, 0], ["F", "18f", 0.0416, 0.1584, 0.8984], ["F", "18f", 0.0761, 0.2568, 0.3955]], "relaxed_in": "r²SCAN", "starting_structure": "a calculated one from the Alexandria database"}, "ground_state": {"method": "r²SCAN", "program": "dft", "energy_above_hull_meV_per_atom": 69}, "notes_on_the_results": {"notes": ["By their coarse meshes of k-points, the list's energies can be several meV off.", "The polarisation is averaged over about 0.1 eV, and is negative since it favours the minority spin.", "The magnetic order is undecided, since the lowest states are too close to rank with confidence. One of them has opposed spins and no net moment, and the values are for another.", "This is the lowest state found from 12 collinear starts. The list's distances and energies, per magnetic atom, are from rougher runs with fewer k-points, on the structure relaxed from parallel spins. With the full k-points, and relaxed only where that promised a gain, the best other state lies 1.4 meV per magnetic atom higher. The list leaves out the state without moments, which lies at +136. The atoms that count as magnetic here are half of the F.", "The ground state's Fermi level lies less than 0.1 eV above a gap of about 1.1 eV, with 1 electron between them for every 19 atoms, and less than 0.1 eV below a gap of about 4.6 eV, with 2 holes between them for every 19 atoms. It is a half-metal, with its gap in the majority spin. The crystal's carriers and moments are those of holes in its anions' p bands. A functional without exact exchange spreads such holes too far, and so can a hybrid on the same symmetric structure. A real crystal would probably trap them, on single anions or in bonds between two, and not be a magnetic metal."]}}